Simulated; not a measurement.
{"material": "amorphous Hf₀.₈Zr₀.₂O₁.₂₂N₀.₅₂ on GaN", "family": "amorphous insulators on GaN and silicon carbide", "design": {"channel": "GaN", "host": "Hf", "guest": "Zr", "share": 0.2, "nitrogen": 0.3}, "what": "one periodic stack of amorphous Hf₀.₈Zr₀.₂O₁.₂₂N₀.₅₂ and GaN(0001), with two interfaces", "formula": "Ga120Hf32Zr8H18N144O53", "method": "Quenched from the melt with the learned potential PET-MAD, and partly relaxed in r²SCAN with the channel's inner planes held. The barriers use this stack's line-up, HSE06 edges for the channel, and dielectric-dependent PBE0 edges for the vibrating glass. The channel is two mirrored halves, whose backs are capped with hydrogen and face each other across a gap.", "check_against_measurements": {"summary": "Barriers for holes were compared with 18 photoemission values from three groups, mostly of simple oxides on GaN. A change of insulator within one group's values was 0.63 eV off, against 1.03 eV for predicting no change, but among the metal oxides alone it was hardly better than predicting no change. Barriers for electrons failed the same check (1.6 eV off, no better than no change), and oxynitrides, the interface's own dipole and the other properties are unchecked.", "properties": {"barrier for holes": {"bar": "missed, with an error in a change of 0.63 eV, where 0.5 was allowed and predicting no change gives 1.03", "least_change_taken_as_resolved": "0.65 eV"}}, "failed": {"barrier for electrons": "an error in a change of 1.63 eV, against a bar of 0.50 and 1.60 for predicting no change"}}, "known_limit": "Against 12 measured cases on GaN and SiC, ten of this method's conduction edges were within about 0.8 eV, as often high as low. MgO's was about 3 eV too low, and that of an oxide of Al and Ti 1.5 eV too high. So a change in the barrier for electrons between insulators was no better than predicting none.", "caveats": ["By our own rule, a cell is partly crystallised if its cations' strongest Bragg peak is over half a perfect crystal's. Glassy ones have 0.15 to 0.4 of it, and some lie between.", "The hybrid's gaps of these glasses can miss those of real films by about 2 eV either way. Silica's is 9.9 eV against a measured 8.9 (Afanas'ev and Stesmans, 2000), and MgO's barriers on GaN are 2.3 eV for holes and 0.1 for electrons, against a measured 1.2 and 2.8 (Supardan and colleagues, 2019)."], "against_photoemission": "This very pair wasn't compared. In the check's HfO₂ on GaN, the barrier for holes is 0.31 eV above the median of 2 series of measurements (whose values span 1.3 eV). Nitrogen moves the valence edge, and this design may miss by another amount.", "quench_ps": 13.8, "partly_crystallised": false, "strongest_bragg_peak_of_the_cations": 0.332, "barriers_ev": {"electrons": 1.247, "holes": -0.08}, "r2scan_gap_at_one_k_point_ev": 1.898, "largest_force_left_ev_angstrom": 0.109, "structure_from_learned_potential": {"lattice_angstrom": [[9.567, 5.524, 0.0], [-9.567, 5.524, 0.0], [0.0, 0.0, 44.517]], "sites_fractional": [["Ga", 0.0044, 0.5077, 0.6309], ["Ga", 0.1693, 0.8409, 0.6291], ["Ga", 0.0037, 0.0103, 0.63], ["Ga", 0.1711, 0.3452, 0.6288], ["Ga", 0.3359, 0.6744, 0.6287], ["Ga", 0.3349, 0.1751, 0.6296], ["Ga", 0.5027, 0.5079, 0.631], ["Ga", 0.6715, 0.8413, 0.6285], ["Ga", 0.4987, 0.0097, 0.6287], ["Ga", 0.6695, 0.3412, 0.6298], ["Ga", 0.8337, 0.6711, 0.6301], ["Ga", 0.8363, 0.1772, 0.6304], ["N", 0.1704, 0.6747, 0.6153], ["N", 0.3324, 0.0086, 0.615], ["N", 0.1695, 0.1757, 0.6157], ["N", 0.3389, 0.5091, 0.6153], ["N", 0.5044, 0.8425, 0.6158], ["N", 0.5009, 0.3409, 0.6158], ["N", 0.6685, 0.6728, 0.6161], ["N", 0.8365, 0.0089, 0.616], ["N", 0.6683, 0.1733, 0.6159], ["N", 0.8363, 0.5068, 0.6157], ["N", 0.9999, 0.8404, 0.6165], ["N", 0.0031, 0.3409, 0.6155], ["Ga", 0.1667, 0.6671, 0.5717], ["Ga", 0.3329, 0.001, 0.5713], ["Ga", 0.1672, 0.1678, 0.5717], ["Ga", 0.3345, 0.5011, 0.5716], ["Ga", 0.5005, 0.8343, 0.5716], ["Ga", 0.5001, 0.3344, 0.5719], ["Ga", 0.6668, 0.6667, 0.5719], ["Ga", 0.834, 0.0015, 0.5719], ["Ga", 0.6672, 0.1677, 0.5718], ["Ga", 0.8339, 0.5008, 0.572], ["Ga", 0.9997, 0.8342, 0.5721], ["Ga", 0.0004, 0.3344, 0.5718], ["N", 0.0, 0.5, 0.5575], ["N", 0.1667, 0.8333, 0.5575], ["N", 0.0, 0.0, 0.5575], ["N", 0.1667, 0.3333, 0.5575], ["N", 0.3333, 0.6667, 0.5575], ["N", 0.3333, 0.1667, 0.5575], ["N", 0.5, 0.5, 0.5575], ["N", 0.6667, 0.8333, 0.5575], ["N", 0.5, 0.0, 0.5575], ["N", 0.6667, 0.3333, 0.5575], ["N", 0.8333, 0.6667, 0.5575], ["N", 0.8333, 0.1667, 0.5575], ["Ga", 0.0, 0.5, 0.5136], ["Ga", 0.1667, 0.8333, 0.5136], ["Ga", 0.0, 0.0, 0.5136], ["Ga", 0.1667, 0.3333, 0.5136], ["Ga", 0.3333, 0.6667, 0.5136], ["Ga", 0.3333, 0.1667, 0.5136], ["Ga", 0.5, 0.5, 0.5136], ["Ga", 0.6667, 0.8333, 0.5136], ["Ga", 0.5, 0.0, 0.5136], ["Ga", 0.6667, 0.3333, 0.5136], ["Ga", 0.8333, 0.6667, 0.5136], ["Ga", 0.8333, 0.1667, 0.5136], ["N", 0.1667, 0.6667, 0.4992], ["N", 0.3333, 1.0, 0.4992], ["N", 0.1667, 0.1667, 0.4992], ["N", 0.3333, 0.5, 0.4992], ["N", 0.5, 0.8333, 0.4992], ["N", 0.5, 0.3333, 0.4992], ["N", 0.6667, 0.6667, 0.4992], ["N", 0.8333, 1.0, 0.4992], ["N", 0.6667, 0.1667, 0.4992], ["N", 0.8333, 0.5, 0.4992], ["N", 0.0, 0.8333, 0.4992], ["N", 1.0, 0.3333, 0.4992], ["Ga", 0.1667, 0.6667, 0.4552], ["Ga", 0.3333, 1.0, 0.4552], ["Ga", 0.1667, 0.1667, 0.4552], ["Ga", 0.3333, 0.5, 0.4552], ["Ga", 0.5, 0.8333, 0.4552], ["Ga", 0.5, 0.3333, 0.4552], ["Ga", 0.6667, 0.6667, 0.4552], ["Ga", 0.8333, 1.0, 0.4552], ["Ga", 0.6667, 0.1667, 0.4552], ["Ga", 0.8333, 0.5, 0.4552], ["Ga", 0.0, 0.8333, 0.4552], ["Ga", 1.0, 0.3333, 0.4552], ["N", 0.0, 0.5, 0.4409], ["N", 0.1667, 0.8333, 0.4409], ["N", 0.0, 0.0, 0.4409], ["N", 0.1667, 0.3333, 0.4409], ["N", 0.3333, 0.6667, 0.4409], ["N", 0.3333, 0.1667, 0.4409], ["N", 0.5, 0.5, 0.4409], ["N", 0.6667, 0.8333, 0.4409], ["N", 0.5, 0.0, 0.4409], ["N", 0.6667, 0.3333, 0.4409], ["N", 0.8333, 0.6667, 0.4409], ["N", 0.8333, 0.1667, 0.4409], ["Ga", 0.0, 0.5, 0.3969], ["Ga", 0.1667, 0.8333, 0.3969], ["Ga", 0.0, 0.0, 0.3969], ["Ga", 0.1667, 0.3333, 0.3969], ["Ga", 0.3333, 0.6667, 0.3969], ["Ga", 0.3333, 0.1667, 0.3969], ["Ga", 0.5, 0.5, 0.3969], ["Ga", 0.6667, 0.8333, 0.3969], ["Ga", 0.5, 0.0, 0.3969], ["Ga", 0.6667, 0.3333, 0.3969], ["Ga", 0.8333, 0.6667, 0.3969], ["Ga", 0.8333, 0.1667, 0.3969], ["N", 0.1667, 0.6667, 0.3825], ["N", 0.3333, 1.0, 0.3825], ["N", 0.1667, 0.1667, 0.3825], ["N", 0.3333, 0.5, 0.3825], ["N", 0.5, 0.8333, 0.3825], ["N", 0.5, 0.3333, 0.3825], ["N", 0.6667, 0.6667, 0.3825], ["N", 0.8333, 1.0, 0.3825], ["N", 0.6667, 0.1667, 0.3825], ["N", 0.8333, 0.5, 0.3825], ["N", 0.0, 0.8333, 0.3825], ["N", 1.0, 0.3333, 0.3825], ["H", 0.3333, 1.0, 0.3596], ["H", 0.1667, 0.1667, 0.3596], ["H", 0.3333, 0.5, 0.3596], ["H", 0.5, 0.8333, 0.3596], ["H", 0.6667, 0.6667, 0.3596], ["H", 0.6667, 0.1667, 0.3596], ["H", 0.8333, 0.5, 0.3596], ["H", 0.0, 0.8333, 0.3596], ["H", 1.0, 0.3333, 0.3596], ["Ga", 0.9993, 0.4939, 0.0029], ["Ga", 0.1637, 0.8275, 0.0015], ["Ga", 0.9991, 0.9961, 0.0012], ["Ga", 0.1664, 0.3307, 0.9996], ["Ga", 0.3301, 0.6603, 0.0021], ["Ga", 0.3312, 0.1602, 0.9979], ["Ga", 0.5032, 0.4972, 0.0005], ["Ga", 0.6663, 0.825, 0.9998], ["Ga", 0.4972, 0.9891, 0.0002], ["Ga", 0.6639, 0.3266, 0.0008], ["Ga", 0.8339, 0.66, 0.0022], ["Ga", 0.8319, 0.1607, 0.9996], ["N", 0.1652, 0.6623, 0.0156], ["N", 0.3345, 0.9964, 0.0137], ["N", 0.1675, 0.1644, 0.0137], ["N", 0.3332, 0.4942, 0.0141], ["N", 0.4998, 0.8257, 0.0146], ["N", 0.4966, 0.3259, 0.0142], ["N", 0.6682, 0.6626, 0.0151], ["N", 0.8305, 0.9944, 0.0137], ["N", 0.6646, 0.1583, 0.0139], ["N", 0.8312, 0.4922, 0.0156], ["N", 0.9973, 0.8298, 0.0154], ["N", 0.9978, 0.3251, 0.0147], ["Ga", 0.1668, 0.6666, 0.0592], ["Ga", 0.3341, 0.0004, 0.058], ["Ga", 0.1678, 0.167, 0.058], ["Ga", 0.3333, 0.4987, 0.0584], ["Ga", 0.5004, 0.8327, 0.0585], ["Ga", 0.4991, 0.3321, 0.0581], ["Ga", 0.6668, 0.6664, 0.0588], ["Ga", 0.8328, 0.9993, 0.0582], ["Ga", 0.6666, 0.1655, 0.0582], ["Ga", 0.8328, 0.499, 0.0591], ["Ga", 0.9997, 0.8332, 0.0589], ["Ga", 0.9997, 0.3317, 0.0586], ["N", 0.0, 0.5, 0.0727], ["N", 0.1667, 0.8333, 0.0727], ["N", 0.0, 0.0, 0.0727], ["N", 0.1667, 0.3333, 0.0727], ["N", 0.3333, 0.6667, 0.0727], ["N", 0.3333, 0.1667, 0.0727], ["N", 0.5, 0.5, 0.0727], ["N", 0.6667, 0.8333, 0.0727], ["N", 0.5, 0.0, 0.0727], ["N", 0.6667, 0.3333, 0.0727], ["N", 0.8333, 0.6667, 0.0727], ["N", 0.8333, 0.1667, 0.0727], ["Ga", 0.0, 0.5, 0.1167], ["Ga", 0.1667, 0.8333, 0.1167], ["Ga", 0.0, 0.0, 0.1167], ["Ga", 0.1667, 0.3333, 0.1167], ["Ga", 0.3333, 0.6667, 0.1167], ["Ga", 0.3333, 0.1667, 0.1167], ["Ga", 0.5, 0.5, 0.1167], ["Ga", 0.6667, 0.8333, 0.1167], ["Ga", 0.5, 0.0, 0.1167], ["Ga", 0.6667, 0.3333, 0.1167], ["Ga", 0.8333, 0.6667, 0.1167], ["Ga", 0.8333, 0.1667, 0.1167], ["N", 0.1667, 0.6667, 0.1311], ["N", 0.3333, 1.0, 0.1311], ["N", 0.1667, 0.1667, 0.1311], ["N", 0.3333, 0.5, 0.1311], ["N", 0.5, 0.8333, 0.1311], ["N", 0.5, 0.3333, 0.1311], ["N", 0.6667, 0.6667, 0.1311], ["N", 0.8333, 1.0, 0.1311], ["N", 0.6667, 0.1667, 0.1311], ["N", 0.8333, 0.5, 0.1311], ["N", 0.0, 0.8333, 0.1311], ["N", 1.0, 0.3333, 0.1311], ["Ga", 0.1667, 0.6667, 0.175], ["Ga", 0.3333, 1.0, 0.175], ["Ga", 0.1667, 0.1667, 0.175], ["Ga", 0.3333, 0.5, 0.175], ["Ga", 0.5, 0.8333, 0.175], ["Ga", 0.5, 0.3333, 0.175], ["Ga", 0.6667, 0.6667, 0.175], ["Ga", 0.8333, 1.0, 0.175], ["Ga", 0.6667, 0.1667, 0.175], ["Ga", 0.8333, 0.5, 0.175], ["Ga", 0.0, 0.8333, 0.175], ["Ga", 1.0, 0.3333, 0.175], ["N", 0.0, 0.5, 0.1894], ["N", 0.1667, 0.8333, 0.1894], ["N", 0.0, 0.0, 0.1894], ["N", 0.1667, 0.3333, 0.1894], ["N", 0.3333, 0.6667, 0.1894], ["N", 0.3333, 0.1667, 0.1894], ["N", 0.5, 0.5, 0.1894], ["N", 0.6667, 0.8333, 0.1894], ["N", 0.5, 0.0, 0.1894], ["N", 0.6667, 0.3333, 0.1894], ["N", 0.8333, 0.6667, 0.1894], ["N", 0.8333, 0.1667, 0.1894], ["Ga", 0.0, 0.5, 0.2334], ["Ga", 0.1667, 0.8333, 0.2334], ["Ga", 0.0, 0.0, 0.2334], ["Ga", 0.1667, 0.3333, 0.2334], ["Ga", 0.3333, 0.6667, 0.2334], ["Ga", 0.3333, 0.1667, 0.2334], ["Ga", 0.5, 0.5, 0.2334], ["Ga", 0.6667, 0.8333, 0.2334], ["Ga", 0.5, 0.0, 0.2334], ["Ga", 0.6667, 0.3333, 0.2334], ["Ga", 0.8333, 0.6667, 0.2334], ["Ga", 0.8333, 0.1667, 0.2334], ["N", 0.1667, 0.6667, 0.2477], ["N", 0.3333, 1.0, 0.2477], ["N", 0.1667, 0.1667, 0.2477], ["N", 0.3333, 0.5, 0.2477], ["N", 0.5, 0.8333, 0.2477], ["N", 0.5, 0.3333, 0.2477], ["N", 0.6667, 0.6667, 0.2477], ["N", 0.8333, 1.0, 0.2477], ["N", 0.6667, 0.1667, 0.2477], ["N", 0.8333, 0.5, 0.2477], ["N", 0.0, 0.8333, 0.2477], ["N", 1.0, 0.3333, 0.2477], ["H", 0.3333, 1.0, 0.2707], ["H", 0.1667, 0.1667, 0.2707], ["H", 0.3333, 0.5, 0.2707], ["H", 0.5, 0.8333, 0.2707], ["H", 0.6667, 0.6667, 0.2707], ["H", 0.6667, 0.1667, 0.2707], ["H", 0.8333, 0.5, 0.2707], ["H", 0.0, 0.8333, 0.2707], ["H", 1.0, 0.3333, 0.2707], ["O", 0.5281, 0.5005, 0.9598], ["Hf", 0.8402, 0.4836, 0.936], ["Zr", 0.009, 0.1711, 0.9322], ["O", 0.4629, 0.9904, 0.6696], ["Hf", 0.6679, 0.4152, 0.8658], ["O", 0.0116, 0.43, 0.8481], ["O", 0.0738, 0.1493, 0.8416], ["Hf", 0.0083, 0.9233, 0.7513], ["O", 0.6813, 0.8508, 0.6717], ["O", 0.1877, 0.0784, 0.7282], ["O", 0.1093, 0.5005, 0.7922], ["O", 0.4223, 0.0135, 0.8409], ["Hf", 0.9331, 0.0736, 0.8076], ["N", 0.6033, 0.7285, 0.9008], ["Hf", 0.8916, 0.2724, 0.8742], ["N", 0.4913, 0.7477, 0.8435], ["O", 0.852, 0.073, 0.8878], ["Hf", 0.6014, 0.1079, 0.8147], ["O", 0.108, 0.1038, 0.9047], ["O", 0.3608, 0.6848, 0.6705], ["O", 0.7929, 0.3075, 0.9071], ["N", 0.2266, 0.9008, 0.8997], ["Hf", 0.9018, 0.3883, 0.8103], ["Hf", 0.6596, 0.8822, 0.8692], ["O", 0.3233, 0.1595, 0.9549], ["N", 0.2976, 0.3586, 0.7842], ["Zr", 0.2867, 0.9737, 0.7057], ["Hf", 0.5774, 0.089, 0.7449], ["O", 0.5148, 0.5186, 0.6734], ["O", 0.6412, 0.5152, 0.7262], ["N", 0.7992, 0.8507, 0.8438], ["Hf", 0.7432, 0.6988, 0.927], ["O", 0.738, 0.2723, 0.7259], ["O", 0.2753, 0.4646, 0.8453], ["O", 0.0235, 0.5756, 0.9082], ["O", 0.4402, 0.0663, 0.7819], ["Hf", 0.3594, 0.1915, 0.767], ["O", 0.0709, 0.1107, 0.7736], ["O", 0.6512, 0.3416, 0.6703], ["N", 0.9272, 0.5303, 0.729], ["N", 0.0101, 0.5195, 0.6725], ["Hf", 0.6558, 0.1518, 0.9367], ["N", 0.4922, 0.4091, 0.8507], ["N", 0.9387, 0.815, 0.9058], ["O", 0.6742, 0.0099, 0.7178], ["N", 0.4573, 0.1688, 0.7257], ["O", 0.3449, 0.3697, 0.7213], ["Hf", 0.1129, 0.3352, 0.7645], ["Hf", 0.9809, 0.9673, 0.8703], ["O", 0.0449, 0.8194, 0.7867], ["Hf", 0.0659, 0.6515, 0.7635], ["O", 0.5543, 0.9545, 0.9014], ["N", 0.8488, 0.8639, 0.7215], ["Hf", 0.2297, 0.9056, 0.816], ["Hf", 0.6846, 0.6947, 0.7015], ["O", 0.0017, 0.4904, 0.9613], ["O", 0.3281, 0.6338, 0.9046], ["O", 0.5716, 0.9238, 0.7771], ["Zr", 0.9287, 0.3637, 0.7037], ["Hf", 0.5125, 0.3368, 0.6967], ["O", 0.1492, 0.8373, 0.9615], ["Hf", 0.9946, 0.6752, 0.6942], ["Hf", 0.3241, 0.5351, 0.7022], ["N", 0.8771, 0.546, 0.7895], ["Hf", 0.3809, 0.7451, 0.7561], ["N", 0.0156, 0.2282, 0.7212], ["Hf", 0.4897, 0.7818, 0.9333], ["Hf", 0.1571, 0.5154, 0.9308], ["O", 0.8459, 0.8838, 0.7862], ["Hf", 0.5102, 0.8651, 0.692], ["Zr", 0.8541, 0.0392, 0.7005], ["O", 0.054, 0.3409, 0.9046], ["O", 0.2017, 0.3734, 0.6706], ["Zr", 0.2959, 0.2971, 0.8282], ["N", 0.5072, 0.6862, 0.724], ["N", 0.9373, 0.2412, 0.7906], ["O", 0.4268, 0.6418, 0.7887], ["O", 0.656, 0.7984, 0.9576], ["N", 0.4026, 0.8957, 0.7258], ["N", 0.7251, 0.2714, 0.8445], ["Hf", 0.4163, 0.0076, 0.8851], ["O", 0.8376, 0.5896, 0.8515], ["O", 0.2739, 0.1127, 0.8102], ["Zr", 0.7369, 0.4221, 0.7554], ["O", 0.202, 0.7367, 0.8475], ["O", 0.834, 0.639, 0.9604], ["O", 0.3299, 0.1865, 0.6727], ["O", 0.706, 0.2442, 0.7816], ["N", 0.6639, 0.3143, 0.958], ["O", 0.8434, 0.1896, 0.6719], ["Zr", 0.6247, 0.8032, 0.805], ["Hf", 0.1715, 0.2091, 0.6969], ["N", 0.1082, 0.8134, 0.7301], ["N", 0.0551, 0.8658, 0.8438], ["O", 0.8306, 0.6769, 0.6727], ["O", 0.1609, 0.845, 0.6707], ["O", 0.7171, 0.0193, 0.8267], ["N", 0.2615, 0.7687, 0.7887], ["O", 0.3229, 0.6554, 0.9602], ["O", 0.0064, 0.0163, 0.9594], ["O", 0.1458, 0.3403, 0.9573], ["O", 0.0163, 0.0557, 0.6712], ["Hf", 0.8668, 0.7251, 0.8164], ["O", 0.3723, 0.3962, 0.9076], ["Hf", 0.0575, 0.7341, 0.8789], ["Hf", 0.4947, 0.5132, 0.7658], ["Hf", 0.4805, 0.3413, 0.9332], ["N", 0.5384, 0.3627, 0.7751], ["O", 0.8255, 0.1502, 0.9554], ["O", 0.5134, 0.1919, 0.9046], ["Zr", 0.4378, 0.5459, 0.8767], ["Hf", 0.2714, 0.6288, 0.8237], ["N", 0.6865, 0.5012, 0.9089], ["Hf", 0.1351, 0.9602, 0.9333], ["N", 0.2085, 0.5509, 0.7362], ["O", 0.5143, 0.9684, 0.9577], ["O", 0.6574, 0.6376, 0.7945]]}, "structure_after_r2scan": {"lattice_angstrom": [[9.567, 5.524, 0.0], [-9.567, 5.524, 0.0], [0.0, 0.0, 44.517]], "sites_fractional": [["Ga", 0.0037, 0.5056, 0.6312], ["Ga", 0.1685, 0.8385, 0.6293], ["Ga", 0.0033, 0.0089, 0.6299], ["Ga", 0.171, 0.3434, 0.6289], ["Ga", 0.3359, 0.6728, 0.629], ["Ga", 0.335, 0.1737, 0.6297], ["Ga", 0.5021, 0.5059, 0.6314], ["Ga", 0.6714, 0.8397, 0.6287], ["Ga", 0.4981, 0.0074, 0.629], ["Ga", 0.6688, 0.3394, 0.6298], ["Ga", 0.8336, 0.6689, 0.6301], ["Ga", 0.8353, 0.1749, 0.6305], ["N", 0.1704, 0.673, 0.6154], ["N", 0.3319, 0.0067, 0.6151], ["N", 0.1696, 0.1743, 0.6155], ["N", 0.3388, 0.508, 0.6152], ["N", 0.5042, 0.8408, 0.6157], ["N", 0.5006, 0.3396, 0.6157], ["N", 0.6684, 0.6712, 0.6161], ["N", 0.8361, 0.0072, 0.6158], ["N", 0.6674, 0.1715, 0.6158], ["N", 0.8358, 0.5049, 0.6155], ["N", 0.9997, 0.839, 0.6164], ["N", 0.0027, 0.3389, 0.6156], ["Ga", 0.1668, 0.667, 0.5719], ["Ga", 0.333, 0.0009, 0.5716], ["Ga", 0.1673, 0.1677, 0.5719], ["Ga", 0.3346, 0.501, 0.5718], ["Ga", 0.5005, 0.8343, 0.5718], ["Ga", 0.5, 0.3343, 0.5721], ["Ga", 0.6667, 0.6666, 0.5721], ["Ga", 0.834, 0.0014, 0.572], ["Ga", 0.6671, 0.1675, 0.572], ["Ga", 0.8338, 0.5006, 0.5721], ["Ga", 0.9996, 0.8339, 0.5723], ["Ga", 0.0003, 0.3342, 0.5721], ["N", 0.0, 0.5, 0.5575], ["N", 0.1667, 0.8333, 0.5575], ["N", 0.0, 0.0, 0.5575], ["N", 0.1667, 0.3333, 0.5575], ["N", 0.3333, 0.6667, 0.5575], ["N", 0.3333, 0.1667, 0.5575], ["N", 0.5, 0.5, 0.5575], ["N", 0.6667, 0.8333, 0.5575], ["N", 0.5, 0.0, 0.5575], ["N", 0.6667, 0.3333, 0.5575], ["N", 0.8333, 0.6667, 0.5575], ["N", 0.8333, 0.1667, 0.5575], ["Ga", 0.0, 0.5, 0.5136], ["Ga", 0.1667, 0.8333, 0.5136], ["Ga", 0.0, 0.0, 0.5136], ["Ga", 0.1667, 0.3333, 0.5136], ["Ga", 0.3333, 0.6667, 0.5136], ["Ga", 0.3333, 0.1667, 0.5136], ["Ga", 0.5, 0.5, 0.5136], ["Ga", 0.6667, 0.8333, 0.5136], ["Ga", 0.5, 0.0, 0.5136], ["Ga", 0.6667, 0.3333, 0.5136], ["Ga", 0.8333, 0.6667, 0.5136], ["Ga", 0.8333, 0.1667, 0.5136], ["N", 0.1667, 0.6667, 0.4992], ["N", 0.3333, 1.0, 0.4992], ["N", 0.1667, 0.1667, 0.4992], ["N", 0.3333, 0.5, 0.4992], ["N", 0.5, 0.8333, 0.4992], ["N", 0.5, 0.3333, 0.4992], ["N", 0.6667, 0.6667, 0.4992], ["N", 0.8333, 1.0, 0.4992], ["N", 0.6667, 0.1667, 0.4992], ["N", 0.8333, 0.5, 0.4992], ["N", 0.0, 0.8333, 0.4992], ["N", 1.0, 0.3333, 0.4992], ["Ga", 0.1667, 0.6667, 0.4552], ["Ga", 0.3333, 1.0, 0.4552], ["Ga", 0.1667, 0.1667, 0.4552], ["Ga", 0.3333, 0.5, 0.4552], ["Ga", 0.5, 0.8333, 0.4552], ["Ga", 0.5, 0.3333, 0.4552], ["Ga", 0.6667, 0.6667, 0.4552], ["Ga", 0.8333, 1.0, 0.4552], ["Ga", 0.6667, 0.1667, 0.4552], ["Ga", 0.8333, 0.5, 0.4552], ["Ga", 0.0, 0.8333, 0.4552], ["Ga", 1.0, 0.3333, 0.4552], ["N", 0.0, 0.5, 0.4409], ["N", 0.1667, 0.8333, 0.4409], ["N", 0.0, 0.0, 0.4409], ["N", 0.1667, 0.3333, 0.4409], ["N", 0.3333, 0.6667, 0.4409], ["N", 0.3333, 0.1667, 0.4409], ["N", 0.5, 0.5, 0.4409], ["N", 0.6667, 0.8333, 0.4409], ["N", 0.5, 0.0, 0.4409], ["N", 0.6667, 0.3333, 0.4409], ["N", 0.8333, 0.6667, 0.4409], ["N", 0.8333, 0.1667, 0.4409], ["Ga", 0.0, 0.5, 0.3969], ["Ga", 0.1667, 0.8333, 0.3969], ["Ga", 0.0, 0.0, 0.3969], ["Ga", 0.1667, 0.3333, 0.3969], ["Ga", 0.3333, 0.6667, 0.3969], ["Ga", 0.3333, 0.1667, 0.3969], ["Ga", 0.5, 0.5, 0.3969], ["Ga", 0.6667, 0.8333, 0.3969], ["Ga", 0.5, 0.0, 0.3969], ["Ga", 0.6667, 0.3333, 0.3969], ["Ga", 0.8333, 0.6667, 0.3969], ["Ga", 0.8333, 0.1667, 0.3969], ["N", 0.1667, 0.6667, 0.3825], ["N", 0.3333, 1.0, 0.3825], ["N", 0.1667, 0.1667, 0.3825], ["N", 0.3333, 0.5, 0.3825], ["N", 0.5, 0.8333, 0.3825], ["N", 0.5, 0.3333, 0.3825], ["N", 0.6667, 0.6667, 0.3825], ["N", 0.8333, 1.0, 0.3825], ["N", 0.6667, 0.1667, 0.3825], ["N", 0.8333, 0.5, 0.3825], ["N", 0.0, 0.8333, 0.3825], ["N", 1.0, 0.3333, 0.3825], ["H", 0.3333, 1.0, 0.3596], ["H", 0.1667, 0.1667, 0.3596], ["H", 0.3333, 0.5, 0.3596], ["H", 0.5, 0.8333, 0.3596], ["H", 0.6667, 0.6667, 0.3596], ["H", 0.6667, 0.1667, 0.3596], ["H", 0.8333, 0.5, 0.3596], ["H", 0.0, 0.8333, 0.3596], ["H", 1.0, 0.3333, 0.3596], ["Ga", 0.9985, 0.4938, 0.0027], ["Ga", 0.163, 0.8273, 0.0015], ["Ga", 0.9981, 0.9956, 0.0009], ["Ga", 0.1653, 0.3301, 0.9994], ["Ga", 0.3294, 0.6602, 0.002], ["Ga", 0.3308, 0.1605, 0.998], ["Ga", 0.5017, 0.496, 0.0006], ["Ga", 0.6651, 0.8243, 0.9995], ["Ga", 0.4968, 0.9891, 0.0], ["Ga", 0.663, 0.3261, 0.0002], ["Ga", 0.8328, 0.6599, 0.0017], ["Ga", 0.8312, 0.1603, 0.9992], ["N", 0.1645, 0.6619, 0.0157], ["N", 0.3339, 0.9964, 0.0138], ["N", 0.1667, 0.164, 0.0138], ["N", 0.3321, 0.4939, 0.0143], ["N", 0.4993, 0.8256, 0.0147], ["N", 0.4962, 0.3255, 0.0145], ["N", 0.6672, 0.662, 0.0152], ["N", 0.8296, 0.994, 0.0137], ["N", 0.6644, 0.1581, 0.014], ["N", 0.8305, 0.4924, 0.0155], ["N", 0.9963, 0.8295, 0.0154], ["N", 0.997, 0.3248, 0.0147], ["Ga", 0.1666, 0.6665, 0.059], ["Ga", 0.3341, 0.0006, 0.0578], ["Ga", 0.1675, 0.1669, 0.0578], ["Ga", 0.3331, 0.4987, 0.0582], ["Ga", 0.5004, 0.8328, 0.0584], ["Ga", 0.4992, 0.3319, 0.058], ["Ga", 0.6668, 0.6664, 0.0585], ["Ga", 0.8326, 0.9993, 0.0579], ["Ga", 0.6666, 0.1656, 0.0579], ["Ga", 0.8325, 0.4989, 0.0588], ["Ga", 0.9993, 0.833, 0.0587], ["Ga", 0.9995, 0.3315, 0.0584], ["N", 0.0, 0.5, 0.0727], ["N", 0.1667, 0.8333, 0.0727], ["N", 0.0, 0.0, 0.0727], ["N", 0.1667, 0.3333, 0.0727], ["N", 0.3333, 0.6667, 0.0727], ["N", 0.3333, 0.1667, 0.0727], ["N", 0.5, 0.5, 0.0727], ["N", 0.6667, 0.8333, 0.0727], ["N", 0.5, 0.0, 0.0727], ["N", 0.6667, 0.3333, 0.0727], ["N", 0.8333, 0.6667, 0.0727], ["N", 0.8333, 0.1667, 0.0727], ["Ga", 0.0, 0.5, 0.1167], ["Ga", 0.1667, 0.8333, 0.1167], ["Ga", 0.0, 0.0, 0.1167], ["Ga", 0.1667, 0.3333, 0.1167], ["Ga", 0.3333, 0.6667, 0.1167], ["Ga", 0.3333, 0.1667, 0.1167], ["Ga", 0.5, 0.5, 0.1167], ["Ga", 0.6667, 0.8333, 0.1167], ["Ga", 0.5, 0.0, 0.1167], ["Ga", 0.6667, 0.3333, 0.1167], ["Ga", 0.8333, 0.6667, 0.1167], ["Ga", 0.8333, 0.1667, 0.1167], ["N", 0.1667, 0.6667, 0.1311], ["N", 0.3333, 1.0, 0.1311], ["N", 0.1667, 0.1667, 0.1311], ["N", 0.3333, 0.5, 0.1311], ["N", 0.5, 0.8333, 0.1311], ["N", 0.5, 0.3333, 0.1311], ["N", 0.6667, 0.6667, 0.1311], ["N", 0.8333, 1.0, 0.1311], ["N", 0.6667, 0.1667, 0.1311], ["N", 0.8333, 0.5, 0.1311], ["N", 0.0, 0.8333, 0.1311], ["N", 1.0, 0.3333, 0.1311], ["Ga", 0.1667, 0.6667, 0.175], ["Ga", 0.3333, 1.0, 0.175], ["Ga", 0.1667, 0.1667, 0.175], ["Ga", 0.3333, 0.5, 0.175], ["Ga", 0.5, 0.8333, 0.175], ["Ga", 0.5, 0.3333, 0.175], ["Ga", 0.6667, 0.6667, 0.175], ["Ga", 0.8333, 1.0, 0.175], ["Ga", 0.6667, 0.1667, 0.175], ["Ga", 0.8333, 0.5, 0.175], ["Ga", 0.0, 0.8333, 0.175], ["Ga", 1.0, 0.3333, 0.175], ["N", 0.0, 0.5, 0.1894], ["N", 0.1667, 0.8333, 0.1894], ["N", 0.0, 0.0, 0.1894], ["N", 0.1667, 0.3333, 0.1894], ["N", 0.3333, 0.6667, 0.1894], ["N", 0.3333, 0.1667, 0.1894], ["N", 0.5, 0.5, 0.1894], ["N", 0.6667, 0.8333, 0.1894], ["N", 0.5, 0.0, 0.1894], ["N", 0.6667, 0.3333, 0.1894], ["N", 0.8333, 0.6667, 0.1894], ["N", 0.8333, 0.1667, 0.1894], ["Ga", 0.0, 0.5, 0.2334], ["Ga", 0.1667, 0.8333, 0.2334], ["Ga", 0.0, 0.0, 0.2334], ["Ga", 0.1667, 0.3333, 0.2334], ["Ga", 0.3333, 0.6667, 0.2334], ["Ga", 0.3333, 0.1667, 0.2334], ["Ga", 0.5, 0.5, 0.2334], ["Ga", 0.6667, 0.8333, 0.2334], ["Ga", 0.5, 0.0, 0.2334], ["Ga", 0.6667, 0.3333, 0.2334], ["Ga", 0.8333, 0.6667, 0.2334], ["Ga", 0.8333, 0.1667, 0.2334], ["N", 0.1667, 0.6667, 0.2477], ["N", 0.3333, 1.0, 0.2477], ["N", 0.1667, 0.1667, 0.2477], ["N", 0.3333, 0.5, 0.2477], ["N", 0.5, 0.8333, 0.2477], ["N", 0.5, 0.3333, 0.2477], ["N", 0.6667, 0.6667, 0.2477], ["N", 0.8333, 1.0, 0.2477], ["N", 0.6667, 0.1667, 0.2477], ["N", 0.8333, 0.5, 0.2477], ["N", 0.0, 0.8333, 0.2477], ["N", 1.0, 0.3333, 0.2477], ["H", 0.3333, 1.0, 0.2707], ["H", 0.1667, 0.1667, 0.2707], ["H", 0.3333, 0.5, 0.2707], ["H", 0.5, 0.8333, 0.2707], ["H", 0.6667, 0.6667, 0.2707], ["H", 0.6667, 0.1667, 0.2707], ["H", 0.8333, 0.5, 0.2707], ["H", 0.0, 0.8333, 0.2707], ["H", 1.0, 0.3333, 0.2707], ["O", 0.5202, 0.4917, 0.9602], ["Hf", 0.8381, 0.4813, 0.9356], ["Zr", 0.0075, 0.1676, 0.9315], ["O", 0.4621, 0.9854, 0.6696], ["Hf", 0.6689, 0.411, 0.8658], ["O", 0.0119, 0.4272, 0.8488], ["O", 0.075, 0.1494, 0.8422], ["Hf", 0.0099, 0.919, 0.751], ["O", 0.6828, 0.8477, 0.6716], ["O", 0.1807, 0.069, 0.7264], ["O", 0.1112, 0.4987, 0.7924], ["O", 0.4261, 0.0103, 0.8407], ["Hf", 0.94, 0.0733, 0.8071], ["N", 0.6016, 0.7271, 0.9011], ["Hf", 0.8899, 0.268, 0.8739], ["N", 0.4952, 0.7524, 0.8433], ["O", 0.8527, 0.0708, 0.8892], ["Hf", 0.6028, 0.1007, 0.8139], ["O", 0.1095, 0.101, 0.905], ["O", 0.3619, 0.6823, 0.6705], ["O", 0.7913, 0.3058, 0.9068], ["N", 0.2272, 0.8977, 0.8998], ["Hf", 0.9053, 0.3855, 0.8104], ["Hf", 0.6635, 0.8815, 0.8696], ["O", 0.3231, 0.1581, 0.9555], ["N", 0.3014, 0.3592, 0.7848], ["Zr", 0.2847, 0.9663, 0.7056], ["Hf", 0.5739, 0.0854, 0.7448], ["O", 0.5129, 0.515, 0.6735], ["O", 0.6427, 0.5123, 0.726], ["N", 0.8006, 0.8458, 0.8445], ["Hf", 0.7455, 0.699, 0.926], ["O", 0.7282, 0.2706, 0.7254], ["O", 0.2802, 0.4674, 0.846], ["O", 0.0221, 0.5733, 0.9084], ["O", 0.4385, 0.0638, 0.7822], ["Hf", 0.3544, 0.188, 0.7677], ["O", 0.081, 0.1094, 0.7735], ["O", 0.6483, 0.3367, 0.6702], ["N", 0.9295, 0.5236, 0.7297], ["N", 0.0049, 0.5127, 0.6726], ["Hf", 0.6551, 0.149, 0.9361], ["N", 0.4938, 0.407, 0.8512], ["N", 0.9433, 0.8128, 0.9059], ["O", 0.6758, 0.0088, 0.718], ["N", 0.4487, 0.1601, 0.7259], ["O", 0.3436, 0.3638, 0.721], ["Hf", 0.119, 0.338, 0.7643], ["Hf", 0.9833, 0.964, 0.87], ["O", 0.0479, 0.8162, 0.7867], ["Hf", 0.068, 0.6494, 0.7642], ["O", 0.5548, 0.9537, 0.9019], ["N", 0.8491, 0.8579, 0.7213], ["Hf", 0.234, 0.9056, 0.8159], ["Hf", 0.6844, 0.689, 0.7013], ["O", 0.9985, 0.4884, 0.9615], ["O", 0.327, 0.6305, 0.9051], ["O", 0.576, 0.9278, 0.7779], ["Zr", 0.9195, 0.3546, 0.7034], ["Hf", 0.5115, 0.3295, 0.6975], ["O", 0.1475, 0.8342, 0.9618], ["Hf", 0.9922, 0.669, 0.6947], ["Hf", 0.3273, 0.5313, 0.7016], ["N", 0.8792, 0.5442, 0.7901], ["Hf", 0.3807, 0.7404, 0.756], ["N", 0.0144, 0.2244, 0.7206], ["Hf", 0.4874, 0.7794, 0.9331], ["Hf", 0.1548, 0.5129, 0.9308], ["O", 0.8506, 0.8826, 0.7864], ["Hf", 0.5125, 0.8628, 0.6923], ["Zr", 0.8533, 0.0332, 0.7009], ["O", 0.0511, 0.3384, 0.9051], ["O", 0.2032, 0.37, 0.6702], ["Zr", 0.2967, 0.2974, 0.8289], ["N", 0.5097, 0.6852, 0.7236], ["N", 0.9437, 0.2398, 0.7903], ["O", 0.4323, 0.6433, 0.7889], ["O", 0.6521, 0.794, 0.9578], ["N", 0.4043, 0.8919, 0.7258], ["N", 0.7261, 0.2643, 0.8445], ["Hf", 0.4167, 0.0044, 0.8846], ["O", 0.8389, 0.5859, 0.8519], ["O", 0.2772, 0.1135, 0.8117], ["Zr", 0.7378, 0.4205, 0.7563], ["O", 0.208, 0.7379, 0.8478], ["O", 0.8293, 0.636, 0.9604], ["O", 0.3302, 0.1831, 0.6723], ["O", 0.709, 0.2437, 0.7819], ["N", 0.6627, 0.3109, 0.9579], ["O", 0.8379, 0.1827, 0.6717], ["Zr", 0.6302, 0.8041, 0.8048], ["Hf", 0.1701, 0.2045, 0.6965], ["N", 0.1088, 0.8075, 0.7304], ["N", 0.056, 0.8629, 0.8436], ["O", 0.8288, 0.6695, 0.6724], ["O", 0.1565, 0.8364, 0.6706], ["O", 0.7262, 0.0192, 0.8264], ["N", 0.2651, 0.7671, 0.789], ["O", 0.3207, 0.6544, 0.9605], ["O", 0.0043, 0.0132, 0.9594], ["O", 0.1427, 0.3374, 0.9576], ["O", 0.0152, 0.0534, 0.6707], ["Hf", 0.8702, 0.7223, 0.8162], ["O", 0.3677, 0.3908, 0.9076], ["Hf", 0.0608, 0.7299, 0.8782], ["Hf", 0.4977, 0.5132, 0.7659], ["Hf", 0.4775, 0.3376, 0.9328], ["N", 0.5362, 0.3583, 0.7744], ["O", 0.8241, 0.1487, 0.9558], ["O", 0.5103, 0.1879, 0.9046], ["Zr", 0.4394, 0.543, 0.8772], ["Hf", 0.2802, 0.6324, 0.8238], ["N", 0.6846, 0.4999, 0.9088], ["Hf", 0.1345, 0.9562, 0.933], ["N", 0.2159, 0.5477, 0.7369], ["O", 0.5145, 0.9683, 0.9582], ["O", 0.6612, 0.6369, 0.7942]]}, "definitions": "The barrier for holes is the channel's valence edge less the insulator's, and that for electrons is the insulator's conduction edge less the channel's. By our own rule, the glass's valence edge passes over one filled level for every 20 anions, which in oxides usually puts it 0.2 to 0.7 eV under the highest, and with nitrogen can put it further. Its conduction edge passes over up to as many empty levels that are spread over fewer than ten atoms.", "run_times": ["r²SCAN and HSE06 on the channel's crystal (4 atoms): 11 s on 16 vCPUs (Intel Xeon).", "melt, quench and vibrations of the glass with PET-MAD, 6 runs (96 atoms): 1,686 to 1,730 s each on 4 vCPUs (AMD EPYC).", "r²SCAN relaxation of the glass in the DFT code, 6 runs (96 atoms): 181 to 949 s each on 16 vCPUs (AMD EPYC, Intel Xeon).", "levels of the glass in the DFT code, once with HSE06 and twice with dielectric-dependent PBE0, 6 runs (96 atoms): 407 to 654 s each on 16 vCPUs (AMD EPYC, Intel Xeon).", "melt and quench of the insulator on the channel with PET-MAD, 10 runs (285 atoms): 857 to 1,638 s each on 16 vCPUs (AMD EPYC, Intel Xeon).", "r²SCAN relaxation of the stack in the DFT code, 10 runs (375 atoms): 457 to 1,540 s each on 16 vCPUs (Intel Xeon)."]}